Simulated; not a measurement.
{"formula": "CaCu4As2", "space_group": "R-3m", "property": "plasma frequency and Fermi velocity", "method": {"name": "r²SCAN", "program": "The DFT code and BoltzTraP2 26.3.1", "known_error": "In our tests on 28 metals, its plasma frequencies missed the measured ones by 13% in the median and were mostly too high, most of all in the magnets Fe and FeSn, at 1.7 and 2.6 times the measured."}, "notes": ["BoltzTraP2 interpolated the bands from 213 irreducible k-points. The sums over the Fermi surface are at 300 K, without spin–orbit coupling. The plasma frequency is Drude's, unscreened. All electrons are taken to have one mean free path λ, which isn't calculated. Correlations that make electrons heavier are left out.", "The remaining notes are on the crystal's structure and ground state.", "A real form can lie above another if it is made at high pressure or temperature. DFT can also misrank two forms, as r²SCAN puts rutile above anatase, and hcp Co above bcc."], "values": {"plasma_frequency_eV": 3.18, "rms_fermi_velocity_1e5_m_per_s": 5.88, "resistivity_times_mean_free_path_1e-16_ohm_m2": 29.4, "lowest_plasma_frequency_eV": 2.95, "highest_plasma_frequency_eV": 3.29, "resistivity_times_mean_free_path_along_best_axis_1e-16_ohm_m2": 27.5, "resistivity_times_mean_free_path_along_worst_axis_1e-16_ohm_m2": 34.2}, "structure": {"cell": {"a": 4.12, "c": 22.65}, "sites": [["Ca", "3a", 0, 0, 0], ["Cu", "6c", 0, 0, 0.1449], ["Cu", "6c", 0, 0, 0.4386], ["As", "6c", 0, 0, 0.2523]], "relaxed_in": "r²SCAN", "starting_structure": "a calculated one from the Materials Project"}, "ground_state": {"method": "r²SCAN", "program": "dft", "energy_above_hull_meV_per_atom": 15, "magnetic_order": "none"}, "notes_on_the_results": {"notes": ["The plasma frequency is 3.29 eV in the ab plane and 2.95 along c, with a root mean square of 3.18.", "The resistivity times λ is 27.5 × 10⁻¹⁶ Ω m² in the ab plane and 34.2 along c, with a harmonic mean of 29.4.", "The remaining notes are on the crystal's structure and ground state.", "The crystal lies 15 meV per atom above another structure of this formula, one built by analogy with a form of CaCu₄P₂, in space group P4_2/mnm."]}, "run_times": {"this_property": ["r²SCAN single point with band energies, 2 runs (7 atoms, 400 k-points): 10 s (bands at 80 k-points) and 17 s (bands at 213 k-points) on 4 vCPUs (AMD EPYC).", "r²SCAN single point with band energies (7 atoms, 400 k-points, bands at 320 k-points): 7 s on 16 vCPUs (AMD EPYC).", "BoltzTraP2, band interpolation and Boltzmann transport, 2 runs (7 atoms, 5 bands): 5 s (80 irreducible k-points) and 7 s (213 irreducible k-points) on 4 vCPUs (AMD EPYC).", "Together these used 4.5 vCPU-minutes."]}}